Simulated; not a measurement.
{"formula": "La2CrNi3As4", "space_group": "P-4m2", "property": "magnetic ground state among collinear orders", "method": {"name": "r²SCAN", "program": "dft", "known_error": "On metals of V to Ni other than oxides and halides in our tests, it told rightly whether a magnet has a net moment or is an antiferromagnet in 82 of 96, made strong magnets' net moments 14% too large on average, and gave moments to 13 of 22 that have no magnetic order. Its competing phases and elements may have used any of our builds. Put on one zero, their energies agreed within 0.13 meV per atom in nine of ten, but about one magnetic run in fifty ended in another state."}, "notes": ["The moments are spins alone, and a site's is that within a sphere whose radius is about 0.4 of its atom's shortest bond.", "A label such as Ni2 counts that element's sites, in the structure's order.", "The polarisation is averaged over about 0.1 eV.", "Moments that are too large can reverse the polarisation's sign, as they do in iron.", "r²SCAN puts the magnetic metals Cr, Fe and Co too low in energy beside many of their compounds, so one that has been made can seem unstable, most of all where that element is among its competing phases.", "In our tests r²SCAN made most magnetic metals' net moments too large, a few by over half. A weak moment can be several times too large, and even a large one may not be real."], "caution": "Some of these results are doubtful; see the notes after them.", "values": {"magnetic_order": "ferromagnetic", "kind_of_order_is_decided_in_this_method": true, "net_moment_μB_per_formula_unit": 3.68, "magnetisation_T": 0.24, "site_moments_μB": {"La": 0.06, "Cr": 3.34, "Ni2": -0.11, "As3": -0.08}, "spin_polarisation_at_fermi_level_percent": 26, "list_of_orders": [{"order": "parallel spins", "energy_meV_per_magnetic_atom": 0}, {"order": "spins opposed in none of the Cr–Cr pairs at 4.28 Å and all at 9.69 Å", "energy_meV_per_magnetic_atom": 13.5}, {"order": "spins opposed in 1/4 of the Cr–Cr pairs at 4.28 Å and none at 9.69 Å", "energy_meV_per_magnetic_atom": 46}, {"order": "spins opposed in half of the Cr–Cr pairs at 4.28 Å and none at 9.69 Å", "energy_meV_per_magnetic_atom": 78}, {"order": "spins opposed in all of the Cr–Cr pairs at 4.28 Å and none at 9.69 Å", "energy_meV_per_magnetic_atom": 175}]}, "structure": {"cell": {"a": 4.279, "c": 9.686}, "sites": [["La", "2g", 0, 0.5, 0.2582], ["Cr", "1a", 0, 0, 0], ["Ni", "1b", 0.5, 0.5, 0], ["Ni", "2g", 0, 0.5, 0.6092], ["As", "1c", 0.5, 0.5, 0.5], ["As", "1d", 0, 0, 0.5], ["As", "2g", 0, 0.5, 0.8616]], "relaxed_in": "r²SCAN", "starting_structure": "a calculated one from the Alexandria database"}, "ground_state": {"method": "r²SCAN", "program": "dft", "energy_above_hull_meV_per_atom": 54}, "notes_on_the_results": {"notes": ["By their coarse meshes of k-points, the list's energies can be several meV off.", "This is the lowest state found from seven collinear starts. The list's distances and energies, per Cr, are from rougher runs with fewer k-points, on the structure relaxed from parallel spins. With the full k-points, and relaxed only where that promised a gain, the best other state lies 11.6 meV per Cr higher. The list leaves out further states, from +81 up."]}}